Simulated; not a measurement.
{"reaction": "[TiO(OH)₄]²⁻ + C₂H₅NO₂ ⇌ [TiO(C₂H₄NO₂)(OH)₃(H₂O)]²⁻", "what": "Exchange of hydroxide, oxide or water for C₂H₅NO₂, to give Ti(IV) with 1 × glycinate, at a net charge of −2", "ligand": {"name": "glycinate", "as_a_neutral_molecule": "C₂H₅NO₂", "SMILES_without_its_movable_protons,_and_with_its_donors_numbered": "[NH2:1]CC([O-:2])=[O:3]"}, "about": "An equilibrium in water at 25 °C and infinite dilution, of the sort that decides what wet etches, cleans and polishes dissolve and keep in solution. A complex here has one central atom, and is given in its lowest form found, with whatever number of bound waters that has. Ions and ligands are crossed to fill series, so many of these species would really precipitate, polymerise or react further, or form too slowly to be seen, and none of that is considered.", "series": ["Exchange of hydroxide, oxide or water for C₂H₅NO₂, to give M(IV) with 1 × glycinate, at a net charge of −2", "Exchange of hydroxide, oxide or water for L, with a charge of 0, to give Ti(IV) with 1 × L, at a net charge of −2", "Exchange of hydroxide, oxide or water for C₂H₅NO₂, to give Ti(IV) with n × glycinate, at a net charge of −2", "Exchange of hydroxide, oxide or water for C₂H₅NO₂, to give Ti(IV) with 1 × glycinate, at a net charge of q"], "method": {"solvent": "There are two models of the water, both inside a continuum. The fuller one gives each solute 12 explicit outer waters, beyond any that are bound to its centre. The other has no outer waters. The continuum has no hydrogen bonds, and hydrates small or highly charged ions too weakly, so without outer waters a reaction that neutralises charge is often too favourable by many powers of ten.", "structures": "The learned potential OrbMol-v2, with a cheap continuum and corrections from DFT, searched the number of bound waters, the donors, the protons' places, the shape and the conformation. The lowest forms were then relaxed in B3LYP-D4 by PySCF, in C-PCM water with SMD's radii, with def2-SVP on H to F, def2-TZVP on heavier atoms (less the main groups' f functions), and diffuse functions on N, chalcogens and halogens. They were ranked by their free energy in ωB97M-V, the main method, less 8 kJ/mol for each bound water, which is our estimate of its gain from outer waters. The lowest was given outer waters, as were any close second and any likely form with one or two more bound waters, which may last only among outer ones. The lowest of those was then taken, by that method and the potential's vibrations, or by DFT's own where those were in doubt. It's used in every method. The model with no outer waters uses the form from which that cluster was begun, which needn't be its own lowest. Except under its clusters, a species is described below as it is with no outer waters.", "outer_waters": "The learned potential searched about 250 arrangements of the outer waters on that form, and B3LYP-D4 relaxed the whole of the likeliest cluster in which the solute keeps its protons and ligands. Its vibrations are from one-sided differences of DFT's forces, less the potential's estimate of their anharmonic error. A solute X has the chemical potential of X(H₂O)₁₂, less that of (H₂O)₁₂ at a twelfth of the liquid's concentration. One minimum so stands for the liquid's many arrangements. Bound waters may come off as it relaxes, which leaves more than 12 outer ones, and those further ones are subtracted at water's own chemical potential. The solute's conformation isn't searched again among the waters, so it may keep an inner hydrogen bond that they would really open. A free ligand, or an ion with only water's ligands, usually has the mean of two or three independent searches. Any CCSD(T) value with outer waters is ωB97M-V's, plus what CCSD(T) changes in the reaction without them, in which each proton is for this counted as H₃O⁺ less H₂O. There is none if a species has another form among the waters.", "free_energies": "All methods share the terms for nuclear motion: a rigid rotor with B3LYP-D4's unscaled harmonic vibrations, from differences of its forces, with Grimme's free-rotor entropy for modes under about 100 cm⁻¹. Small imaginary wavenumbers, which waters' nearly free turns often give, count as real. The terms include the spin's multiplicity and the symmetry number, which for a complex and its clusters is that of its donors on the nearest ideal polyhedron, halved if it's chiral and its ligand isn't. A linear complex has the whole molecule's, if that is larger. Other forms, conformers and orbital degeneracy aren't counted. Solutes are at 1 mol/L, and water is the pure liquid.", "stand_ins": "So it searched again, with a closed-shell element standing in for the centre, for the forms and outer waters of [TiO(OH)₄]²⁻, and for the forms and outer waters of [TiO(C₂H₄NO₂)(OH)₃(H₂O)]²⁻. DFT relaxed both results with the real element, and the second was taken if it was clearly lower or a new form.", "energies": "Final energies are single points by PySCF, in the def2-TZVPD basis with density fitting, in SMD's continuum of water at 25 °C, with SMD18's radii for Br and I and at least 2 Å for each metal. Elements past Kr have def2's scalar-relativistic core potentials, and there is no other relativity, no spin–orbit coupling and no counterpoise correction. The second continuum is C-PCM, with 1.2 times the van der Waals radii (1.32 Å for H, and at least 2.4 Å for metals) and no surface tensions. The values in a vacuum are on the same structures. There most ions with two or more negative charges don't bind their last electrons, which only the basis holds in. CCSD(T) is a composite estimate of its basis limit in a vacuum, with ωB97M-V's solvation energy added: Hartree–Fock in quadruple zeta, MP2's correlation extrapolated from triple and quadruple zeta (both by PySCF), and Psi4's DLPNO-CCSD(T) less its local MP2 in triple zeta, with its normal cut-offs, but for a tight one on pairs and looser ones on triples. The bases are jun-cc-pV(n+d)Z for H, B to F and Al to Cl, cc-pwCVnZ for the d block, and aug-cc-pwCVnZ less its highest diffuse shell for the heavier p block, with core potentials from Cu on. The d block's outer cores and the heavier p block's d shells are correlated, and other cores are frozen. On 14 small reactions of ours, the local approximation was 0.014 eV (0.6% of their mean size) from canonical CCSD(T) on average, and at most 0.04 eV (3%), and bound every complex a little too weakly. The local approximation can err more for a metal's oxo ions than for other species. On seven such reactions it was within 0.04 eV of canonical CCSD(T) for four, and off by 1.0, 2.2 and 2.3 powers of ten for the rest, the last being for HMnO₄'s pKa with no outer waters, which it puts at −2.0 against the canonical −4.3 (about 50% off).", "water": "With outer waters, a water molecule's chemical potential is the step from (H₂O)₁₂ to (H₂O)₁₃, by the means of about 16 searches of each. Without them, it's that of one molecule in the continuum, at 55.34 mol/L.", "properties": "Charges, spins and Wiberg's bond orders are of ωB97M-V's orbitals in SMD, in intrinsic atomic orbitals that are built on the free atoms' Hartree–Fock orbitals. The frontier levels are that calculation's too, where the lowest empty one is often a diffuse state, and the dipole is about the centre of mass.", "tests": "Of 464 species that were searched again with twice the starts, 13 came out over 14 kJ/mol lower with outer waters, which is 2.5 powers of ten in a constant, and 13 as much higher. The largest fall was 25 kJ/mol. Of 925 searches of outer waters on ions that had several, 1 ended over 25 kJ/mol above their middle one, or the lower of two. Such a stray is left out, but wouldn't be noticed in a complex with a ligand, which nearly always has only one. In 189 reactions with no outer waters, ωB97M-V/def2-QZVPPD was 2.9 kJ/mol from the main method on average (4.2% of their free energies' mean size). In 189 reactions with no outer waters, ωB97M-V by Psi4 was 0.9 kJ/mol from the main method on average (1.3% of their free energies' mean size).", "runs": "The runs below include those on rival forms, whose warnings needn't apply to the forms that are used."}, "results": [{"model": "with 12 outer waters", "equation": "[TiO(OH)₄]²⁻ + C₂H₅NO₂ ⇌ [TiO(C₂H₄NO₂)(OH)₃(H₂O)]²⁻", "known_error": "We found too few measured constants of this sort to check it. As a rough guide, this is the check of our binding constants. Against 553 binding constants that were measured, or follow from measured constants, ωB97M-V's values with 12 outer waters were 2.5 powers of ten off on average (50% of their mean size), with a mean error of +1.8.", "scatter": "Independent searches of one solute's outer waters scatter by about 6 kJ/mol, which here is a standard deviation of about 1.4 in the value.", "log₁₀ K of exchange": {"ωB97M-V": 2.1, "PBE0-D3(BJ)": -0.4, "r²SCAN-D4": -0.3, "CCSD(T)": 1.6}, "agreement": "The 4 methods differ in sign, and span 2.5, or 119% of ωB97M-V's value. They share the structures and the model of the water, whose errors aren't in that spread."}, {"model": "with no outer waters", "equation": "[TiO(OH)₄]²⁻ + C₂H₅NO₂ ⇌ [TiO(C₂H₄NO₂)(OH)₃(H₂O)]²⁻", "known_error": "We found too few measured constants of this sort to check it. As a rough guide, this is the check of our binding constants. Against 553 binding constants that were measured, or follow from measured constants, ωB97M-V's values with no outer waters were 9.3 powers of ten off on average (185% of their mean size), with a mean error of +9.3.", "log₁₀ K of exchange": {"ωB97M-V": 2.9, "PBE0-D3(BJ)": 2.5, "r²SCAN-D4": 2.8, "LC-ωPBE-D3(BJ)": 2.5, "CCSD(T)": 2.3}, "agreement": "The 5 methods agree in sign, and span 0.6, or 21% of ωB97M-V's value. They share the structures and the model of the water, whose errors aren't in that spread.", "in_another_continuum": {"ωB97M-V in C-PCM": 6.3}}], "free_energy's_parts_kJ_per_mol": {"ωB97M-V energy in a vacuum": -344.1, "ωB97M-V SMD solvation": 281.3, "B3LYP-D4 nuclear motion, with spin and symmetry": 46.4, "total with no outer waters": -16.4, "ωB97M-V change to the model with outer waters": 4.4, "total with 12 outer waters": -12.1}, "species": [{"species": "[TiO(OH)₄]²⁻", "spin": "singlet", "coordination_number": 5, "shape": "distorted square pyramidal", "bonds_to_the_centre": [{"donor": "O", "B3LYP-D4_lengths_Å": [1.699], "ωB97M-V_bond_orders": [1.61]}, {"donor": "OH", "B3LYP-D4_lengths_Å": [1.986, 1.986, 1.986, 1.987], "ωB97M-V_bond_orders": [0.59, 0.59, 0.59, 0.59]}], "ωB97M-V_charges_e": {"Ti": 1.4, "OH, on average": -0.62, "O": -0.92}, "most_positive_proton": {"on": "O", "ωB97M-V_charge_e": 0.368, "B3LYP-D4_bond_length_Å": 0.968}, "ωB97M-V_levels_eV": {"highest filled": -9.568, "lowest empty": 0.931}, "ωB97M-V_dipole_D": 0.62, "ωB97M-V_SMD_solvation_energy_kJ_per_mol": -952.8, "CCSD_T1_diagnostic": 0.0246, "B3LYP-D4_zero_point_energy_kJ_per_mol": 137.0, "symmetry_number": 4, "searched": {"relaxations by the learned potential": 528, "constitutions ranked by DFT": 25, "forms that DFT began to relax": 16}, "other_forms": [{"form": "[Ti(OH)₆]²⁻", "spin": "singlet", "shape": "octahedral", "donors": {"OH": 6}, "free_energy_above_it_with_no_outer_waters_kJ_per_mol": {"ωB97M-V": 21.9, "PBE0-D3(BJ)": 25.0, "r²SCAN-D4": 15.3, "LC-ωPBE-D3(BJ)": 30.5}}, {"form": "[TiO₂(OH)₂]²⁻", "spin": "singlet", "shape": "tetrahedral", "donors": {"OH": 2, "O": 2}, "free_energy_above_it_with_no_outer_waters_kJ_per_mol": {"ωB97M-V": 20.9, "PBE0-D3(BJ)": 13.7, "r²SCAN-D4": 19.2, "LC-ωPBE-D3(BJ)": 15.7}}], "forms_compared_with_outer_waters": {"about": "Each is from its own search, and as DFT left it. Their free energies are by ωB97M-V and the learned potential's vibrations, and are unsure by about 10 kJ/mol. ", "forms": [{"form": "[TiO(OH)₄]²⁻", "spin": "singlet", "shape": "square pyramidal", "donors": {"OH": 4, "O": 1}, "free_energy_kJ_per_mol": 0}, {"form": "[Ti(OH)₆]²⁻", "spin": "singlet", "shape": "octahedral", "donors": {"OH": 6}, "free_energy_kJ_per_mol": 19}]}, "its_clusters_with_outer_waters": [{"hydrogen_bonds_given_to_the_outer_waters": 1, "hydrogen_bonds_taken_from_them": 8, "ωB97M-V_charge_on_them_e": -0.67, "B3LYP-D4_bonds_to_the_centre_Å": {"O": [1.688], "OH": [1.976, 1.983, 1.992, 2.008]}, "ωB97M-V_chemical_potential_less_that_with_no_outer_waters_kJ_per_mol": -42.1}, {"hydrogen_bonds_given_to_the_outer_waters": 4, "hydrogen_bonds_taken_from_them": 10, "ωB97M-V_charge_on_them_e": -0.76, "B3LYP-D4_bonds_to_the_centre_Å": {"O": [1.701], "OH": [1.979, 1.98, 1.982, 1.982]}, "ωB97M-V_chemical_potential_less_that_with_no_outer_waters_kJ_per_mol": -54.4}]}, {"species": "C₂H₅NO₂", "spin": "singlet", "the_ligands'_movable_protons_are_on": {"amine N": 1}, "most_positive_proton": {"on": "N", "ωB97M-V_charge_e": 0.39, "B3LYP-D4_bond_length_Å": 1.029}, "ωB97M-V_most_negative_donor's_charge_e": -0.76, "ωB97M-V_levels_eV": {"highest filled": -9.966, "lowest empty": 1.012}, "ωB97M-V_dipole_D": 15.44, "ωB97M-V_SMD_solvation_energy_kJ_per_mol": -195.6, "CCSD_T1_diagnostic": 0.016, "B3LYP-D4_zero_point_energy_kJ_per_mol": 213.5, "symmetry_number": 1, "searched": {"relaxations by the learned potential": 264, "constitutions ranked by DFT": 4, "forms that DFT began to relax": 11}, "its_clusters_with_outer_waters": [{"hydrogen_bonds_given_to_the_outer_waters": 3, "hydrogen_bonds_taken_from_them": 3, "ωB97M-V_charge_on_them_e": -0.06, "ωB97M-V_chemical_potential_less_that_with_no_outer_waters_kJ_per_mol": -8.4}, {"hydrogen_bonds_given_to_the_outer_waters": 2, "hydrogen_bonds_taken_from_them": 3, "ωB97M-V_charge_on_them_e": -0.11, "ωB97M-V_chemical_potential_less_that_with_no_outer_waters_kJ_per_mol": -5.4}, {"hydrogen_bonds_given_to_the_outer_waters": 3, "hydrogen_bonds_taken_from_them": 5, "ωB97M-V_charge_on_them_e": -0.12, "ωB97M-V_chemical_potential_less_that_with_no_outer_waters_kJ_per_mol": -6.4}]}, {"species": "[TiO(C₂H₄NO₂)(OH)₃(H₂O)]²⁻", "spin": "singlet", "coordination_number": 6, "shape": "distorted octahedral", "opposite_each_other": ["H₂O and O", "OH and OH", "OH and amine N of C₂H₄NO₂"], "bonds_to_the_centre": [{"donor": "amine N of C₂H₄NO₂", "B3LYP-D4_lengths_Å": [2.308], "ωB97M-V_bond_orders": [0.29]}, {"donor": "O", "B3LYP-D4_lengths_Å": [1.684], "ωB97M-V_bond_orders": [1.73]}, {"donor": "OH", "B3LYP-D4_lengths_Å": [1.959, 1.96, 1.968], "ωB97M-V_bond_orders": [0.64, 0.66, 0.63]}, {"donor": "H₂O", "B3LYP-D4_lengths_Å": [2.667], "ωB97M-V_bond_orders": [0.1]}], "ωB97M-V_charges_e": {"Ti": 1.35, "C₂H₄NO₂": -0.74, "OH, on average": -0.58, "O": -0.84, "H₂O": -0.02}, "most_positive_proton": {"on": "O", "ωB97M-V_charge_e": 0.404, "B3LYP-D4_bond_length_Å": 0.968}, "ωB97M-V_levels_eV": {"highest filled": -9.709, "lowest empty": 0.899}, "ωB97M-V_dipole_D": 4.55, "ωB97M-V_SMD_solvation_energy_kJ_per_mol": -867.1, "CCSD_T1_diagnostic": 0.0219, "B3LYP-D4_zero_point_energy_kJ_per_mol": 353.3, "symmetry_number": 1, "searched": {"relaxations by the learned potential": 880, "constitutions ranked by DFT": 86, "forms that DFT began to relax": 34}, "other_forms": [{"form": "[TiO(C₂H₄NO₂)(OH)₃]²⁻", "spin": "singlet", "shape": "octahedral", "donors": {"amine N of C₂H₄NO₂": 1, "carboxyl O of C₂H₄NO₂": 1, "OH": 3, "O": 1}, "free_energy_above_it_with_no_outer_waters_kJ_per_mol": {"ωB97M-V": -19.5, "PBE0-D3(BJ)": -18.5, "r²SCAN-D4": -15.5, "LC-ωPBE-D3(BJ)": -22.0}}, {"form": "[TiO(C₂H₄NO₂)(OH)₃]²⁻", "spin": "singlet", "shape": "trigonal bipyramidal", "donors": {"amine N of C₂H₄NO₂": 1, "OH": 3, "O": 1}, "free_energy_above_it_with_no_outer_waters_kJ_per_mol": {"ωB97M-V": -10.5, "PBE0-D3(BJ)": -15.4, "r²SCAN-D4": -8.6, "LC-ωPBE-D3(BJ)": -14.2}}], "B3LYP-D4_harmonic_wavenumbers_cm⁻¹": "48 59 95 103 119 130 140 170 192 200 219 225 234 262 275 291 311 320 329 345 422 459 493 499 515 550 586 598 602 619 699 814 886 902 965 1093 1102 1178 1291 1363 1421 1459 1563 1577 1608 3025 3116 3296 3482 3550 3808 3812 3823 3825", "B3LYP-D4_atoms_Å": "Ti 0.000 0.000 0.000; N 1.033 1.044 1.780; C 0.312 1.366 3.017; C 0.136 0.169 3.957; O -0.699 0.302 4.887; O 0.870 -0.849 3.782; H 1.369 1.910 1.354; H 1.876 0.514 2.014; H -0.678 1.778 2.774; H 0.846 2.136 3.603; O -0.518 -1.444 -1.233; O 1.835 -0.038 -0.686; O -0.596 1.426 -0.669; O 1.133 -1.995 1.359; O -1.403 -0.506 1.270; H 0.487 -2.715 1.333; H -1.971 0.225 1.548; H 1.049 -1.610 2.271; H 2.355 -0.760 -0.304; H -1.469 -1.620 -1.252", "forms_compared_with_outer_waters": {"about": "Each is from its own search, and as DFT left it. Their free energies are by ωB97M-V and the learned potential's vibrations, and are unsure by about 10 kJ/mol. ", "forms": [{"form": "[TiO(C₂H₄NO₂)(OH)₃(H₂O)]²⁻", "spin": "singlet", "shape": "octahedral", "donors": {"amine N of C₂H₄NO₂": 1, "OH": 3, "O": 1, "H₂O": 1}, "free_energy_kJ_per_mol": 0}, {"form": "[TiO(C₂H₄NO₂)(OH)₃]²⁻", "spin": "singlet", "shape": "octahedral", "donors": {"amine N of C₂H₄NO₂": 1, "carboxyl O of C₂H₄NO₂": 1, "OH": 3, "O": 1}, "free_energy_kJ_per_mol": 4}, {"form": "[TiO(C₂H₄NO₂)(OH)₃]²⁻", "spin": "singlet", "shape": "trigonal bipyramidal", "donors": {"amine N of C₂H₄NO₂": 1, "OH": 3, "O": 1}, "free_energy_kJ_per_mol": 22}]}, "its_clusters_with_outer_waters": [{"hydrogen_bonds_given_to_the_outer_waters": 2, "hydrogen_bonds_taken_from_them": 12, "ωB97M-V_charge_on_them_e": -0.83, "B3LYP-D4_bonds_to_the_centre_Å": {"amine N of C₂H₄NO₂": [2.277], "O": [1.684], "OH": [1.93, 1.982, 1.999], "H₂O": [2.624]}, "ωB97M-V_chemical_potential_less_that_with_no_outer_waters_kJ_per_mol": -50.6}], "the_first_cluster's_B3LYP-D4_atoms_Å": "Ti 0.000 0.000 0.000; N 1.027 0.791 1.872; C 0.199 1.199 3.013; C -0.462 0.031 3.736; O -1.554 0.262 4.321; O 0.149 -1.081 3.777; H 1.546 1.605 1.538; H 1.737 0.121 2.176; H -0.573 1.897 2.670; H 0.803 1.724 3.776; O -0.564 -1.296 -1.389; O 1.888 -0.085 -0.654; O -0.442 1.518 -0.579; O 0.930 -2.101 1.268; O -1.496 -0.480 1.121; H 0.450 -2.864 0.884; H -2.168 0.206 1.241; H 0.569 -1.936 2.163; H 2.383 -0.837 -0.298; H -0.058 -1.216 -2.217; O -3.246 -1.724 -1.545; H -2.272 -1.530 -1.541; H -3.392 -2.131 -0.675; O -2.618 2.841 0.519; H -2.811 2.452 1.400; H -1.845 2.341 0.169; O -3.035 -1.783 5.439; H -2.612 -2.526 4.959; H -2.520 -1.013 5.100; O -2.587 -2.909 1.325; H -1.999 -3.415 0.728; H -2.207 -1.987 1.278; O -1.394 -3.414 3.801; H -0.818 -2.617 3.857; H -1.848 -3.308 2.932; O 3.640 -1.930 1.944; H 3.473 -1.595 2.852; H 2.732 -2.086 1.605; O 3.440 2.057 -0.355; H 2.881 1.236 -0.493; H 3.890 2.200 -1.201; O 2.813 -0.974 4.460; H 2.942 -1.606 5.183; H 1.851 -1.028 4.242; O -0.537 -3.753 -0.388; H -0.220 -4.434 -0.998; H -0.530 -2.885 -0.891; O -3.370 1.835 3.045; H -3.562 2.595 3.614; H -2.688 1.313 3.539; O 1.620 -0.553 -3.295; H 1.812 -0.370 -2.335; H 2.179 -1.310 -3.523; O 1.174 3.685 -0.006; H 0.529 2.967 -0.208; H 2.038 3.231 -0.125"}], "run_times": ["a search by a learned potential (OrbMol-v2, with a cheap continuum), with single points by B3LYP-D4 in C-PCM water in PySCF, 6 runs (3 to 23 atoms): 18 to 317 s each on 8 vCPUs (AMD EPYC, Intel Xeon).", "relaxation of the likeliest forms by B3LYP-D4 in C-PCM water, in PySCF, 9 runs (13 to 23 atoms): 86 to 742 s each on 8 vCPUs (AMD EPYC).", "a search by a learned potential (OrbMol-v2, with a cheap continuum), with single points and forces by B3LYP-D4 in C-PCM water in PySCF, 2 runs (16 to 23 atoms): 226 to 928 s each on 8 vCPUs (AMD EPYC, Intel Xeon).", "a search by a learned potential (OrbMol-v2, with a cheap continuum and a closed-shell stand-in for the centre), with single points by B3LYP-D4 in C-PCM water in PySCF, 2 runs (13 to 20 atoms): 100 to 307 s each on 8 vCPUs (AMD EPYC, Intel Xeon).", "a search by a learned potential (OrbMol-v2, with a cheap continuum and a closed-shell stand-in for the centre), with single points and forces by B3LYP-D4 in C-PCM water in PySCF, 2 runs (16 to 23 atoms): 218 to 929 s each on 8 vCPUs (AMD EPYC).", "relaxation of the likeliest forms by B3LYP-D4 in C-PCM water, in PySCF, 3 runs (3 to 10 atoms): 17 to 198 s each on 4 vCPUs (AMD EPYC).", "vibrations by B3LYP-D4 in C-PCM water, in PySCF, 4 runs (3 to 10 atoms): 5 to 198 s each on 4 vCPUs (AMD EPYC).", "def2-TZVPD single points in PySCF, in four functionals in SMD water, and in ωB97M-V also in C-PCM and a vacuum, 13 runs (3 to 20 atoms): 11 to 1,057 s each on 4 vCPUs (AMD EPYC, Intel Xeon).", "vibrations by B3LYP-D4 in C-PCM water, in PySCF, 4 runs (13 to 20 atoms): 153 to 581 s each on 16 vCPUs (AMD EPYC).", "a search for forms with more bound waters by a learned potential (OrbMol-v2, with a cheap continuum), with single points by B3LYP-D4 in C-PCM water in PySCF, 2 runs (16 to 20 atoms): 36 to 58 s each on 8 vCPUs (AMD EPYC).", "a search of outer waters by a learned potential (OrbMol-v2, with a cheap continuum), 10 runs (46 to 56 atoms): 576 to 1,264 s each on 32 vCPUs (AMD EPYC, Intel Xeon).", "relaxation with outer waters by B3LYP-D4 in C-PCM water, in PySCF, 17 runs (46 to 56 atoms): 357 to 1,858 s each on 16 vCPUs (AMD EPYC, Intel Xeon).", "a search of outer waters by a learned potential (OrbMol-v2, with a cheap continuum), with a closed-shell stand-in for the centre, 7 runs (46 to 56 atoms): 797 to 1,883 s each on 32 vCPUs (AMD EPYC, Intel Xeon).", "def2-TZVPD single points in PySCF, in three functionals in SMD water, 7 runs (46 to 49 atoms): 569 to 1,039 s each on 16 vCPUs (AMD EPYC).", "vibrations with outer waters by B3LYP-D4 in C-PCM water, in PySCF, 10 runs (46 to 56 atoms): 971 to 2,899 s each on 32 vCPUs (AMD EPYC).", "def2-TZVPD single points in PySCF, in three functionals in SMD water, 3 runs (53 to 56 atoms): 822 to 1,133 s each on 32 vCPUs (AMD EPYC, Intel Xeon)."]}